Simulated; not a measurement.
{"formula": "Cs4RbNaBi2", "space_group": "P-6m2", "property": "refractive index and optical absorption", "method": {"name": "r²SCAN+rVV10 by independent particles, moved to HSE06's gap, without excitons, local fields, phonons or spin–orbit coupling", "program": "dft", "known_error": "In our test on PbTe, whose gap spin–orbit coupling nearly closes, this method falsely made it a solar cell of 28% efficiency."}, "notes": ["If p, d or f levels of Bi form a band edge, spin–orbit coupling mixes them, which can brighten a weak or forbidden transition, though not one that parity forbids, and can shrink the spread between polarisations.", "The remaining notes are on the crystal's structure and ground state.", "Without spin–orbit coupling, the gap in r²SCAN+rVV10 of a compound of Pb, Bi or Po can be far wider than the real one, as it is in PbTe and Bi₂Te₃.", "With spin–orbit coupling a gap in r²SCAN+rVV10 is usually too narrow, so it needn't be nearer the real one than the gap without."], "caution": "Some of these results are doubtful; see the notes after them.", "structure": {"cell": {"a": 6.209, "c": 12.09}, "sites": [["Cs", "2g", 0, 0, 0.3355], ["Cs", "2h", "1/3", "2/3", 0.1655], ["Rb", "1e", "2/3", "1/3", 0], ["Na", "1f", "2/3", "1/3", 0.5], ["Bi", "1a", 0, 0, 0], ["Bi", "1d", "1/3", "2/3", 0.5]], "relaxed_in": "r²SCAN+rVV10", "starting_structure": "a calculated one from the Open Quantum Materials Database"}, "values": {"refractive_index_at_long_wavelengths": 2.81, "electronic_permittivity": 7.87, "refractive_index_at_589_nm": 2.91, "refractive_index_at_589_nm_by_polarisation": {"across c": 3.14, "along c": 2.4}, "birefringence_at_long_wavelengths": 0.049, "birefringence_at_589_nm": 0.73, "abbe_number": null, "onset_of_direct_absorption_at_1_per_μm_eV": 0.81, "onset_above_band_gap_eV": 0.55, "onset_of_direct_absorption_at_10_per_μm_eV": 1.39, "direct_absorption_at_589_nm_per_μm": 32, "efficiency_of_an_ideal_solar_cell_0.5_μm_thick_by_direct_absorption_percent": 2.7}, "ground_state": {"method": "r²SCAN+rVV10", "program": "dft", "energy_above_hull_meV_per_atom": 27, "magnetic_order": "none"}, "notes_on_the_results": {"notes": ["Spin–orbit coupling takes much of HSE06's gap, so this spectrum, which lacks it, may be far from the real one.", "Every transition is moved up by 0.14 eV, which makes the least direct gap 0.50 eV, as in HSE06. The band gap in HSE06 is 0.26 eV, and without phonons nothing is absorbed between the two.", "The transition across r²SCAN+rVV10's least direct gap, at Γ, is forbidden or nearly so: its Kane energy 2|p|²/m is under 0.01 eV. The first transition at that point whose mean Kane energy is 1 eV or more lies 0.33 eV higher.", "Direct absorption that is under 1 per μm, but can still matter in a thick piece, begins at the least direct gap of 0.50 eV.", "Some polarisation reaches 1 per μm at 0.67 eV, and at 0.85 eV all of them do, a spread of 0.18 eV. By axis, it is first reached at 0.85 eV across c and 0.67 eV along c.", "Up to 8 eV, the mean ε₂, smoothed by 0.1 eV, has peaks of 8.4 at 2.0 eV and 8.9 at 2.9 eV.", "Light of 589 nm lies above the direct gap, so the index there is the real part of a complex one, which we haven't tested and which can change fast with the wavelength. The mean index rises by 0.0417 from 656 to 486 nm, for an Abbe number of 46.5, which doesn't count, since the crystal absorbs at or near those wavelengths.", "Sunlight (AM1.5G) offers 69.0 mA/cm² above the band gap of 0.26 eV, of which a film 500 nm thick on a mirror, with no reflection at its front, absorbs 56.8 by direct transitions. With only the radiative loss of a perfect absorber with that gap, a film's efficiency would be 2.7%.", "Spin–orbit coupling, which is left out, leaves little or no band gap, and may move the onsets too. A solar cell's efficiency could be far from this one.", "The onsets share the error of HSE06's gap. In our tests on 27 semiconductors to which it gave under 1 eV, HSE06 missed the measured gap by 0.2 eV on average.", "The remaining notes are on the crystal's structure and ground state.", "Spin–orbit coupling takes the ground state's density of states at the Fermi level from 0.00 to 0.49 per eV per atom."]}, "run_times": {"this_property": ["HSE06 single point with band energies, 2 runs (8 atoms, 75 k-points): 52 s (bands at 3 k-points) and 63 s (bands at 5 k-points) on 16 vCPUs (Intel Xeon).", "r²SCAN+rVV10 single point with independent-particle optics (8 atoms, 108 k-points, 108 bands, k·p interpolation between the k-points): 1.7 min on 4 vCPUs (Intel Xeon).", "r²SCAN+rVV10 single point with independent-particle optics (8 atoms, 108 k-points, 1 k-point for the optics, 13 empty bands): 57 s on 4 vCPUs (Intel Xeon).", "Together these used 41 vCPU-minutes."]}}